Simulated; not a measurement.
{"film": "Ru", "face": "Ru(10-15)", "precursor": "Ru(tmm)(CO)3", "co_reactants": ["O3"], "abbreviations": {"tmm": "trimethylenemethane, C4H6"}, "about": "A calculated cycle of thermal atomic layer deposition (ALD), in growth on one face of the film itself, so it says nothing of nucleation on another material. Its values are calculated, and use a measurement only where they say so. The precursor and the process may never have been tried, and volatility wasn't calculated. * marks an adsorbed species, (g) a gas and (s) a solid. Formulas show which atoms are joined, and no multiple bonds.", "caveat": "In rev-vdW-DF2's tests of this slab with Cl, CO and an adatom, a finer k-mesh than the energies' moved an energy of adsorption by up to 0.01 eV (0.6%), a wider cell (where the site was the same) by 0.01 eV (0.6%), and more held layers by 0.13 eV (7.0%), where the percentages are of those energies' mean size.", "series": ["Thermal ALD on Ru(10-15) with O3, in which the metal's precursor changes", "Thermal ALD on Ru(10-15) from Ru(tmm)(CO)3, in which the co-reactant changes", "Thermal ALD from Ru(tmm)(CO)3 and O3, in which the film or its face changes"], "conditions": "Ru(tmm)(CO)3 at 10 Pa for 2 s, then O3 at 100 Pa for 10 s, each followed by 5 s in vacuum.", "method": {"slab": "The slab was cut from the crystal at rev-vdW-DF2's lattice (a = 2.711, c = 4.276 Å), and is 7.2 Å thick, with its lowest 50% of atoms held. It has narrow (0001) terraces, between steps of both close-packed sorts.", "dft": "Plane-wave PAW DFT in our DFT code. Each adsorbed fragment and each step was calculated alone on a slab about 11 to 14 Å wide. Learned potentials proposed poses and paths, and rev-vdW-DF2 gave the structures and the adsorbates' harmonic vibrations. r²SCAN+rVV10, optB88-vdW and RPBE are single points on those. optB88-vdW is close kin to rev-vdW-DF2, so their agreement shows little. RPBE has no dispersion, and can leave a molecule unbound on those structures, which acts as a false barrier to its landing, so its kinetics means little for bulky precursors.", "network": "The steps were listed by rule: the loss of each ligand, the scissions of small fragments, chosen transfers of H and of ligands, and the ways to volatile products. A step outside that list may be faster. A metal complex or silane that any of our cycles doses is taken only in the pose in which it lands, even where a step makes it on the face. Some have a form that is lower by 0.2 to about 2 eV, so such a step can be far too slow. A larger ligand breaks down only by the one or two routes that a rough search with the learned potential PET-MAD found easiest, and takes H in one order. That choice matters: for one Ru precursor, adding other cycles' carbon fragments cut the growth 7 to 600 times, and the precursor's own deposition thousands of times.", "rates": "Harmonic transition-state theory, on the adsorbates' own modes less a saddle's lowest, with those under 50 cm⁻¹ raised to that, and ideal gases with their full entropy. There's no tunnelling, and equivalent paths count once. Diffusion and a molecule's landing in its adsorbed state are assumed to have no barrier. An atom joins or leaves a solid, with no barrier, as a bare adatom. On a flat face a lone one usually lies well above the solid, so the last ligand may leave more easily at a real step or island. A metal atom can also do so with one of the face's O, as at a kink, and in a further run with one halogen. Either can give etching, which may or may not be real. Where DFT's layers of a compound film's own elements, or of Al or Zn, gather into islands, atoms also pass straight between those and the solids, which can speed etching as well as growth, though a step's values are a lone adatom's. Other atoms first have to leave theirs.", "simulation": "Our own mean-field rate equations, with 15 sites a nm² and nothing fitted to measurements, ran from the clean face for up to 100 cycles. Residues can go on building up for thousands, so even a growth that isn't marked as still changing may later fall, or stop. By-products never return, one with a metal, Si or B but no C or H leaves no faster than its vapour pressure in that functional allows (where it isn't also a reactant, and the calculated solids and 100 Pa of O2 can make it up; RPBE's is often many powers of ten above the others', and can give false etching), and the face keeps its structure. In a cycle, residues stay on top and block the face, and a solid that their chemical potentials favour is only noted. The precursor was also run by itself, on the steps that all its cycles on this face share, and once more with its metal's carbides, nitrides, oxides and phosphides free to grow and one atomic layer of the film within reach. Any carbon of its own can also become graphite, with no barrier, in a third such run, and in no other. In those three its own O, and its N except on a nitride, are crowded as its other fragments are. No other solid has a surface of its own, so the model can miss the growth of an oxide that ends a real window. The cycles ended sooner only where they repeated exactly, or were very slow to integrate. Any others are marked as still changing if their deposit varied by over 5% plus 0.005 atoms a nm² in the last 30, unless they swing. A swing's mean can depend on the time steps. Bare foreign adatoms that are under 1e-20 a site name no solid, unless the face also holds islands of them, or bare carbon chains.", "crowding": "A fragment's binding weakens as in DFT's layers of it, or of one with the same two or more atoms other than H, and steeply beyond the densest, which a small cell can make too sharp for a large ligand. Any other, and NH3, is raised by the layer's spreading pressure times its van der Waals footprint, and if it's volatile by at most its binding. Any attraction in DFT's layers is left out, unless single atoms gather into islands. A gas with a calculated vapour pressure counts as volatile above 1e-4 Pa, a sharp switch that can itself start or stop the growth. Only this cycle's own layers lend their curves, so another cycle on this face may crowd the same fragment differently. A molecule that may lie on top of the layer takes almost no room, so one that evaporates slowly can pile up past a layer. A metal complex's saddle is raised as its reactants are, and any other by the mean of its two sides. There are no hydrogen bonds between unlike species, so NH3 and H2O are hindered too much. In 5678 of our rev-vdW-DF2 calculations of a fragment or a saddle in a layer of another, made after this rule was chosen, the mean rise was 0.52 eV, and 0.80 eV by this rule, whose mean error was 0.50 eV (77% of the rises' mean size). 40% of those layers were of O, CO, Cl or F, and 75% on pure metals. A full layer can jam, since a step's products need their whole size in it, which can give a false lack of growth. Growth can be very sensitive to those sizes: making one residue 7% smaller cut one cycle's a hundredfold, and giving fragments that differ only in H their own sizes, in place of one, moved some onsets by over 200 K, in several functionals alike. The model also assumes that H crowds only H, that bare metal atoms crowd only each other, that a co-reactant's own O, N, halogen, Si, B, Al or Zn species crowd only each other (but for O beside a halide or oxide precursor), and that all the rest crowd each other. In DFT's layers those groups do crowd each other. The assumption stands in for a real layer's defects and for reactions on top of it, so the groups' amounts can add up to more than a real face holds. One further run has a single group. Where a layer was calculated in two cells, and its lone fragment binds more strongly in the wider one than in the narrower, that gain is left out, as is any smaller repulsion. Here an adsorbed metal atom with two or more O and nothing else is crowded as those O are, since by its footprint it would take the place of a layer of O. DFT's few cells of such oxides among O crowd them less than that, so their escape may be underestimated."}, "checks_against_measurements": ["This model missed our pass mark against published processes (70% of each outcome right, and temperatures within 50 K, better than guessing their median and 75% in order). So did an earlier version, whose cases guided its changes. It ran at its own doses, on flat faces, and is fitted to no case, but wasn't built blind to any. Growth counted, self-limited or not, at any temperature that the paper tried, unless one foreign solid stayed favoured. The figures are rev-vdW-DF2's. Its new cases are too few for a pass. Of 6 processes that grew the metal, it grew it in 3, but all of those are just old cases with one more dose. In 6 that grew an oxide or a nitride, it grew no metal, but nothing else either. For 7 precursors, its temperatures of decomposition were a mean 219 K from the published ones (42% of the absolute temperature; +162 K with its sign), or 120 K (23%; +40 K) if their carbon can become graphite, against 85 K for guessing their median. Many of the published ones are only upper bounds, and one is disputed. On the old cases, which are no test of the changes, it grew the metal in 19 of the 24 that did (RPBE in 4, and rev-vdW-DF2 in 2 if every adsorbate crowds every other), and wrongly in 3 of the 11 that didn't. It was off by 78 K (16%; +58 K) in 18 lowest reported temperatures of growth, against 47 K for guessing, and by 267 K (50%; +255 K) in 8 of decomposition, or 126 K (24%; +37 K) with graphite, against 86 K. Temperatures outside 50 to 650 °C count as those ends, and without graphite 9 of the 15 precursors didn't decompose below 650 °C. Most of the processes that grew the metal burn the ligands of Ru, Rh or Ir, and none confirms the model's growth from a chloride, or of a silicide or an aluminide.", "Against the tabulated enthalpies of 26 whole reactions of 12 precursors (halides, carbonyls and RuO₄), for each molecule of precursor, the mean absolute error was 1.57 eV (47% of the mean size) in rev-vdW-DF2, 1.59 (47%) in r²SCAN+rVV10, 1.94 (57%) in optB88-vdW and 1.76 (52%) in RPBE. Every one was too far uphill in every method, so the methods' spread doesn't show this error. VASP repeated three of them in all but RPBE, and was a further 0.05 to 0.36 eV uphill (2% to 13% of the error). In rev-vdW-DF2, 93 differences between them of over 0.3 eV (5.1 on average) were 15% off, and 95% had the right sign. So rev-vdW-DF2 missed our pass mark (0.5 eV and 15%). For 3 that burn two precursors' ligands, the mean absolute error was 5.53 eV (8.9% of the mean size) in rev-vdW-DF2, 4.46 (7.1%) in r²SCAN+rVV10, 5.67 (9.1%) in optB88-vdW and 4.88 (7.8%) in RPBE. So rev-vdW-DF2 missed our pass mark (the same).", "Against 15 barriers of small molecules on Ru, Rh, Ir and NiAl, derived from measurements (three are those of functionals that match molecular beams, one of them RPBE), the mean absolute error was 0.41 eV (46% of the mean size) in rev-vdW-DF2, 0.50 (55%) in r²SCAN+rVV10, 0.35 (39%) in optB88-vdW and 0.16 (18%) in RPBE. On average rev-vdW-DF2 put the 7 from the gas 0.56 eV (77%) too low, the 5 splittings on the surface 0.29 eV (31%) too low and the 3 recombinations 0.28 eV (22%) too high. In rev-vdW-DF2, 29 differences between them of over 0.2 eV (0.87 on average) were 58% off, and 86% had the right sign. So rev-vdW-DF2 missed our pass mark (0.2 eV and 25%, with differences under 50% off and 85% right in sign). RPBE met it. Trends between faces are barely tested. No measured case had a halogen, a precursor or a large ligand, or was on Mo or a silicide.", "Against 9 binding energies of H, O and small molecules on Ru, Rh and Ir, derived from measurements, the mean absolute error was 0.33 eV (29% of the mean size) in rev-vdW-DF2, 0.49 (43%) in r²SCAN+rVV10, 0.33 (29%) in optB88-vdW and 0.29 (25%) in RPBE. In rev-vdW-DF2, all of them were too strong. RPBE's error is mostly that of NH₃ and two alkanes, which it binds too weakly or not at all. In rev-vdW-DF2, 7 differences between them of over 0.2 eV (0.61 on average) were 25% off, and 100% had the right sign. So rev-vdW-DF2 missed our pass mark (0.2 eV and 25%, with differences under 50% off and 85% right in sign). Trends between faces are barely tested. No measured case had a halogen, a precursor or a large ligand, or was on Mo or a compound."], "this_network": {"fragments": 76, "steps": {"with a saddle": 133, "with no saddle on their lowest proposed path": 2, "with an estimated top": 3}, "layers": 11}, "how_steps_are_given": "Each functional's list is the reaction energy and the barrier (electronic, in eV), and log10 of the rate constant per second at 200, 300 and 400 °C. All are for the bare face, and count from reactants that lie apart, so crowding changes them. A rate is the constant times each reactant's coverage, and a landing's is for one site at its dose's pressure. The bonds and the prefactor are rev-vdW-DF2's, and the prefactor goes with the electronic barrier at 300 °C. The lists of fastest steps rank only scissions, chosen transfers and desorption, and not additions or most other reverse steps, which may be faster.", "cycle": {"simulation": "rev-vdW-DF2's at 275 °C", "outcome": "self-limited growth", "its last cycle's balance for each Ru atom, to two figures, without traces but with side reactions, which an endless supply of gas can make huge": "Ru(tmm)(CO)3(g) + 2.4e+06 O3(g) → Ru(s) + 3.6 CO2(g) + 3.4 CO(g) + 3 H2(g) + 3.6e+06 O2(g)", "route": "One closed route along that cycle's net flows, for one unit of Ru. Others run beside it, so its net reaction needn't be the balance.", "net": {"reaction": "Ru(tmm)(CO)3(g) + 2 O3(g) → Ru(s) + 2 CO2(g) + 5 CO(g) + 3 H2(g)", "electronic energy, and free energy at 200, 300 and 400 °C with each gas at 1 bar, in eV": {"rev-vdW-DF2": [-9.72, -15.05, -16.02, -16.97], "r²SCAN+rVV10": [-10.05, -15.38, -16.34, -17.3], "optB88-vdW": [-10.07, -15.4, -16.37, -17.32], "RPBE": [-10.3, -15.63, -16.59, -17.55]}, "agreement": "The functionals agree on the sign at 300 °C, where they differ by up to 0.57 eV, or 3% of its mean size.", "by_other_methods": {"about": "Enthalpy at 298 K, partly from measurement. The gases and the solid's free atoms are in each method, in Gaussians, with rev-vdW-DF2's vibrations. The atoms condense by their elements' measured enthalpies of sublimation (CRC Handbook, 2000), and a compound forms from its elements in rev-vdW-DF2. It has no spin–orbit coupling, whose lowering of a heavy atom would put deposition further downhill. No rate or simulation uses it. Against the tabulated enthalpies of 12 reductions of gaseous halides and oxides by H₂, the mean absolute error was 0.46 eV (20% of the mean size) in ωB97M-V, 0.55 (23%) in ωB97M(2) and 0.35 (15%) in CCSD(T). So ωB97M-V missed our pass mark (0.5 eV and 15%). On the 26 reactions by which the slabs' methods were checked, the mean absolute error was 0.72 eV (21% of the mean size) in ωB97M-V, 0.85 (25%) in ωB97M(2) and 0.32 (9.4%) in CCSD(T). On the 3 that burn ligands, the mean absolute error was 1.68 eV (2.7% of the mean size) in ωB97M-V, 1.68 (2.7%) in ωB97M(2) and 0.32 (2.1%) in CCSD(T) (on the 1 that gave a value). No scored case had Rh or Ir.", "enthalpy_at_25_°C_eV": {"CCSD(T)": -12.91, "ωB97M-V": -13.78, "ωB97M(2)": -12.89}}}, "doses": [{"dose": "Ru(tmm)(CO)3", "sum": "Ru(tmm)(CO)3(g) + 2 O* → Ru(s) + 5 CO(g) + 3 H2(g) + C2*", "steps": [{"step": "Ru(tmm)(CO)3(g) → Ru(tmm)(CO)3*", "rev-vdW-DF2": [-4.77, 0.0, 3.7, 3.7, 3.6], "r²SCAN+rVV10": [-5.42, 0.0, 3.7, 3.7, 3.6], "optB88-vdW": [-4.58, 0.0, 3.7, 3.7, 3.6], "RPBE": [-2.24, 0.0, 3.7, 3.7, 3.6]}, {"step": "Ru(tmm)(CO)3* → Ru(CH2C(CH)CH2)(CO)3* + H*", "rev-vdW-DF2": [-0.66, 7.5, 8.6, 9.3], "r²SCAN+rVV10": [-0.69, 0.73, 7.3, 8.4, 9.2], "optB88-vdW": [-0.62, 0.83, 6.3, 7.5, 8.5], "RPBE": [-0.69, 0.84, 6.1, 7.4, 8.3], "bonds_at_the_saddle": "C–H 1.57 Å", "log10_prefactor": 14.8}, {"step": "Ru(CH2C(CH)CH2)(CO)3* → Ru(CO)3* + CH2C(CH)CH2*", "rev-vdW-DF2": [-0.48, 0.42, 8.8, 9.4, 9.9], "r²SCAN+rVV10": [-0.61, 0.36, 9.4, 10.0, 10.4], "optB88-vdW": [-0.38, 0.48, 8.2, 9.0, 9.5], "RPBE": [-0.42, 0.58, 7.1, 8.1, 8.8], "bonds_at_the_saddle": "Ru–C 2.71 Å", "log10_prefactor": 13.2}, {"step": "Ru(CO)3* → Ru(CO)2* + CO*", "rev-vdW-DF2": [-0.32, 0.03, 12.9, 13.0, 13.0], "r²SCAN+rVV10": [-0.32, 0.05, 12.7, 12.8, 12.9], "optB88-vdW": [-0.2, 0.03, 13.0, 13.0, 13.1], "RPBE": [-0.12, 0.01, 13.0, 13.1, 13.1], "bonds_at_the_saddle": "Ru–C 2.19 Å", "log10_prefactor": 13.3}, {"step": "CH2C(CH)CH2* → CH2C(C)CH2* + H*", "rev-vdW-DF2": [-0.76, 0.03, 13.0, 13.1, 13.1], "r²SCAN+rVV10": [-0.81, 0.02, 13.0, 13.1, 13.1], "optB88-vdW": [-0.8, 0.03, 13.0, 13.1, 13.1], "RPBE": [-0.77, 0.04, 13.0, 13.1, 13.1], "bonds_at_the_saddle": "C–H 1.45 Å", "log10_prefactor": 13.3}, {"step": "CH2C(C)CH2* → CH2C(C)CH* + H*", "rev-vdW-DF2": [0.58, 1.2, 1.8, 3.8, 5.3], "r²SCAN+rVV10": [0.55, 1.24, 1.4, 3.5, 5.0], "optB88-vdW": [0.63, 1.28, 1.0, 3.2, 4.7], "RPBE": [0.62, 1.26, 1.2, 3.3, 4.8], "bonds_at_the_saddle": "C–H 1.63 Å", "log10_prefactor": 14.4}, {"step": "CH2C(C)CH* → CH2C(C)C* + H*", "rev-vdW-DF2": [-0.11, 0.54, 9.0, 9.8, 10.3], "r²SCAN+rVV10": [-0.21, 0.5, 9.4, 10.1, 10.6], "optB88-vdW": [-0.01, 0.66, 7.7, 8.7, 9.4], "RPBE": [0.01, 0.69, 7.4, 8.5, 9.2], "bonds_at_the_saddle": "C–H 1.65 Å", "log10_prefactor": 14.5}, {"step": "Ru(CO)2* → Ru(CO)* + CO*", "rev-vdW-DF2": [-0.23, 0.05, 11.8, 12.0, 12.0], "r²SCAN+rVV10": [-0.3, 0.03, 12.1, 12.2, 12.2], "optB88-vdW": [-0.16, 0.02, 12.1, 12.2, 12.2], "RPBE": [0.05, 0.05, 11.8, 11.9, 12.0], "bonds_at_the_saddle": "Ru–C 2.24 Å", "log10_prefactor": 12.4}, {"step": "CH2C(C)C* → CHC(C)C* + H*", "rev-vdW-DF2": [0.63, 1.08, 3.4, 5.1, 6.3], "r²SCAN+rVV10": [0.61, 1.11, 3.1, 4.9, 6.1], "optB88-vdW": [0.7, 1.19, 2.2, 4.2, 5.5], "RPBE": [0.7, 1.22, 2.0, 4.0, 5.3], "bonds_at_the_saddle": "C–H 1.72 Å", "log10_prefactor": 14.7}, {"step": "CHC(C)C* → CHCC* + C*", "rev-vdW-DF2": [-1.18, 0.61, 7.2, 8.3, 9.1], "r²SCAN+rVV10": [-1.29, 0.68, 6.5, 7.8, 8.6], "optB88-vdW": [-1.16, 0.69, 6.4, 7.6, 8.5], "RPBE": [-1.2, 0.67, 6.6, 7.8, 8.6], "bonds_at_the_saddle": "C–C 1.91 Å", "log10_prefactor": 13.7}, {"step": "CHCC* → C2* + CH*", "rev-vdW-DF2": [-0.59, 1.07, 2.0, 3.9, 5.2], "r²SCAN+rVV10": [-0.72, 1.1, 1.6, 3.6, 5.0], "optB88-vdW": [-0.48, 1.13, 1.3, 3.3, 4.8], "RPBE": [-0.44, 1.18, 0.7, 2.9, 4.4], "bonds_at_the_saddle": "C–C 2.01 Å", "log10_prefactor": 13.3}, {"step": "Ru(CO)* → Ru* + CO*", "rev-vdW-DF2": [-0.05, 10.5, 10.8, 11.1], "r²SCAN+rVV10": [-0.1, 10.5, 10.8, 11.1], "optB88-vdW": [-0.01, 10.5, 10.9, 11.1], "RPBE": [0.27, 0.27, 9.6, 10.1, 10.5], "bonds_at_the_saddle": "Ru–O 2.94 Å", "log10_prefactor": 12.5}, {"step": "CH* → C* + H*", "rev-vdW-DF2": [-0.01, 0.87, 5.1, 6.5, 7.5], "r²SCAN+rVV10": [-0.07, 0.88, 5.0, 6.5, 7.5], "optB88-vdW": [0.03, 0.93, 4.4, 6.0, 7.1], "RPBE": [0.01, 0.92, 4.6, 6.1, 7.2], "bonds_at_the_saddle": "C–H 1.57 Å", "log10_prefactor": 14.2}, {"step": "C* + O* → CO*", "times": "2", "rev-vdW-DF2": [0.33, 1.22, -0.2, 2.0, 3.6], "r²SCAN+rVV10": [0.4, 1.34, -1.5, 1.0, 2.7], "optB88-vdW": [0.28, 1.19, 0.2, 2.4, 3.9], "RPBE": [0.35, 1.28, -0.9, 1.5, 3.2], "bonds_at_the_saddle": "C–O 1.93 Å", "log10_prefactor": 12.8}, {"step": "CO* → CO(g)", "times": "5", "rev-vdW-DF2": [2.17, 2.17, -6.0, -2.1, 0.7], "r²SCAN+rVV10": [2.4, 2.4, -8.5, -4.1, -1.1], "optB88-vdW": [2.03, 2.03, -4.6, -0.9, 1.7], "RPBE": [1.42, 1.42, 2.0, 4.5, 6.3], "log10_prefactor": 17.0}, {"step": "2 H* → H2*, with no saddle by assumption", "times": "3", "note": "Many starts of H2* fell apart as they relaxed on the learned potential PET-MAD, so the simulation lets it split and rejoin with no saddle, beside any path that has one. DFT didn't test that.", "reaction_energy_eV": {"rev-vdW-DF2": 0.68, "r²SCAN+rVV10": 0.75, "optB88-vdW": 0.67, "RPBE": 0.64}}, {"step": "H2* → H2(g)", "times": "3", "rev-vdW-DF2": [0.61, 0.61, 7.9, 9.0, 9.7], "r²SCAN+rVV10": [0.76, 0.76, 6.3, 7.6, 8.5], "optB88-vdW": [0.55, 0.55, 8.5, 9.5, 10.1], "RPBE": [0.41, 0.41, 10.0, 10.7, 11.1], "log10_prefactor": 14.3}, {"step": "Ru* → Ru(s)", "reaction_energy_eV": {"rev-vdW-DF2": -0.42, "r²SCAN+rVV10": -0.42, "optB88-vdW": -0.39, "RPBE": -0.36}}]}, {"dose": "O3", "sum": "2 O3(g) + C2* → 2 CO2(g) + 2 O*", "steps": [{"step": "O3(g) → O3*", "times": "2", "rev-vdW-DF2": [-4.0, 0.0, 5.1, 5.0, 5.0], "r²SCAN+rVV10": [-4.37, 0.0, 5.1, 5.0, 5.0], "optB88-vdW": [-4.08, 0.0, 5.1, 5.0, 5.0], "RPBE": [-3.33, 0.0, 5.1, 5.0, 5.0]}, {"step": "O3* → O2* + O*, with no saddle by assumption", "times": "2", "note": "Many starts of O3* fell apart as they relaxed on the learned potential PET-MAD, so the simulation lets it split and rejoin with no saddle, beside any path that has one. DFT didn't test that.", "reaction_energy_eV": {"rev-vdW-DF2": -3.34, "r²SCAN+rVV10": -3.54, "optB88-vdW": -3.36, "RPBE": -3.2}}, {"step": "O2* → 2 O*, with no saddle by assumption", "times": "2", "note": "Many starts of O2* fell apart as they relaxed on the learned potential PET-MAD, so the simulation lets it split and rejoin with no saddle, beside any path that has one. DFT didn't test that.", "reaction_energy_eV": {"rev-vdW-DF2": -3.57, "r²SCAN+rVV10": -3.83, "optB88-vdW": -3.57, "RPBE": -3.41}}, {"step": "C2* + O* → CCO*", "rev-vdW-DF2": [0.94, 2.08, -9.1, -5.3, -2.5], "r²SCAN+rVV10": [1.05, 2.27, -11.1, -6.9, -3.9], "optB88-vdW": [0.93, 2.06, -9.0, -5.1, -2.4], "RPBE": [0.85, 2.01, -8.4, -4.7, -2.0], "bonds_at_the_saddle": "C–O 1.93 Å", "log10_prefactor": 13.0}, {"step": "CCO* → CO* + C*", "rev-vdW-DF2": [-0.47, 0.57, 8.2, 9.2, 9.9], "r²SCAN+rVV10": [-0.55, 0.64, 7.4, 8.6, 9.4], "optB88-vdW": [-0.4, 0.54, 8.5, 9.5, 10.2], "RPBE": [-0.33, 0.44, 9.6, 10.4, 10.9], "bonds_at_the_saddle": "C–C 1.89 Å", "log10_prefactor": 14.2}, {"step": "C* + O* → CO*", "values": "as above"}, {"step": "CO* + O* → CO2*", "times": "2", "rev-vdW-DF2": [0.99, 1.53, -3.2, -0.3, 1.6], "r²SCAN+rVV10": [1.0, 1.62, -4.2, -1.2, 0.9], "optB88-vdW": [0.97, 1.52, -3.1, -0.3, 1.7], "RPBE": [0.99, 1.55, -3.4, -0.5, 1.5], "bonds_at_the_saddle": "O–C 1.83 Å", "log10_prefactor": 13.1}, {"step": "CO2* → CO2(g)", "times": "2", "rev-vdW-DF2": [1.19, 1.19, 3.8, 6.0, 7.5], "r²SCAN+rVV10": [1.48, 1.48, 0.7, 3.4, 5.3], "optB88-vdW": [1.13, 1.13, 4.4, 6.5, 7.9], "RPBE": [13.0, 13.1, 13.1], "log10_prefactor": 16.4}]}]}, "competing_reactions": {"fastest_steps_of_each_reactant_and_ligand": {"Ru(tmm)(CO)3*": [{"step": "Ru(tmm)(CO)3* → Ru(CO)3* + tmm*", "note": "Its lowest proposed path had no saddle. Any further barrier is the height of a pose on that path over the lowest one.", "rev-vdW-DF2": [-0.83, 0.25, 12.3, 12.6, 12.9], "r²SCAN+rVV10": [-0.87, 0.26, 12.2, 12.6, 12.9], "optB88-vdW": [-0.87, 0.34, 11.3, 11.8, 12.2], "RPBE": [-1.05, 12.9, 13.1, 13.1], "log10_prefactor": 14.8}, {"step": "Ru(tmm)(CO)3* → Ru(tmm)(CO)2* + CO*", "rev-vdW-DF2": [-1.01, 0.14, 11.5, 11.7, 11.9], "r²SCAN+rVV10": [-1.14, 0.13, 11.6, 11.8, 11.9], "optB88-vdW": [-0.92, 0.16, 11.4, 11.6, 11.7], "RPBE": [-0.73, 0.27, 10.2, 10.6, 10.9], "bonds_at_the_saddle": "Ru–O 2.39 Å", "log10_prefactor": 13.0}, {"step": "Ru(tmm)(CO)3* → Ru(CH2C(CH)CH2)(CO)3* + H*", "values": "as above"}, {"step": "Ru(tmm)(CO)3* → Ru(tmm)(CO)3(g)", "rev-vdW-DF2": [4.77, 4.77, -32.4, -23.5, -17.3], "r²SCAN+rVV10": [5.42, 5.42, -39.3, -29.2, -22.1], "optB88-vdW": [4.58, 4.58, -30.4, -21.8, -15.9], "RPBE": [2.24, 2.24, -5.4, -1.2, 1.7], "log10_prefactor": 18.5}], "O3*": [{"step": "O3* → O2* + O*, with no saddle by assumption", "values": "as above"}, {"step": "O3* → O2* + O*", "note": "Its lowest proposed path had no saddle. Any further barrier is the height of a pose on that path over the lowest one. In DFT further bonds parted beyond its top.", "rev-vdW-DF2": [-3.34, 10.1, 10.5, 10.7], "r²SCAN+rVV10": [-3.54, 10.0, 10.4, 10.7], "optB88-vdW": [-3.36, 0.18, 10.1, 10.5, 10.7], "RPBE": [-3.2, 0.33, 8.5, 9.2, 9.6], "log10_prefactor": 12.1}, {"step": "O3* → O3(g)", "rev-vdW-DF2": [4.0, 4.0, -26.2, -18.9, -13.8], "r²SCAN+rVV10": [4.37, 4.37, -30.1, -22.1, -16.5], "optB88-vdW": [4.08, 4.08, -27.0, -19.5, -14.3], "RPBE": [3.33, 3.33, -19.0, -13.0, -8.7], "log10_prefactor": 16.3}], "tmm*": [{"step": "tmm* → CH2C(CH)CH2* + H*", "rev-vdW-DF2": [-0.32, 0.62, 8.3, 9.2, 9.8], "r²SCAN+rVV10": [-0.43, 0.61, 8.4, 9.3, 9.9], "optB88-vdW": [-0.13, 7.3, 8.4, 9.1], "RPBE": [-0.06, 0.84, 6.0, 7.2, 8.1], "bonds_at_the_saddle": "C–H 1.66 Å", "log10_prefactor": 14.6}, {"step": "tmm* + O* → CH2C(CH)CH2* + OH*", "rev-vdW-DF2": [0.08, 1.63, -2.4, 0.3, 2.3], "r²SCAN+rVV10": [0.01, 1.69, -3.0, -0.1, 1.9], "optB88-vdW": [0.25, 1.76, -3.8, -0.8, 1.3], "RPBE": [0.27, 1.96, -5.9, -2.5, -0.2], "bonds_at_the_saddle": "C–H 1.48 Å, H–O 1.30 Å", "log10_prefactor": 14.7}], "CO*": [{"step": "CO* → C* + O*", "rev-vdW-DF2": [-0.33, 0.89, 3.5, 5.1, 6.2], "r²SCAN+rVV10": [-0.4, 0.94, 3.0, 4.7, 5.9], "optB88-vdW": [-0.28, 0.9, 3.3, 5.0, 6.1], "RPBE": [-0.35, 0.93, 3.1, 4.8, 6.0], "bonds_at_the_saddle": "C–O 1.93 Å", "log10_prefactor": 13.0}, {"step": "CO* → CO(g)", "values": "as above"}]}, "the_precursor_alone": {"about": "One dose and purge of the precursor on the clean face at 400 °C, in rev-vdW-DF2's simulation.", "gases_given_off_less_taken_up_per_nm2": {"H2(g)": 14, "CO(g)": 14, "Ru(tmm)(CO)3(g)": -4.6, "CO2(g)": 0.017}, "left_on_each_nm2": {"C2*": 9.2}, "one_of_its_routes": "Ru(tmm)(CO)3(g) → Ru(s) + 3 CO(g) + 3 H2(g) + 2 C2*", "steps": [{"step": "Ru(tmm)(CO)3(g) → Ru(tmm)(CO)3*", "values": "as above"}, {"step": "Ru(tmm)(CO)3* → Ru(CO)3* + tmm*", "values": "as above"}, {"step": "Ru(CO)3* → Ru(CO)2* + CO*", "values": "as above"}, {"step": "tmm* → CH2C(CH)CH2* + H*", "values": "as above"}, {"step": "CH2C(CH)CH2* → CH2C(C)CH2* + H*", "values": "as above"}, {"step": "CH2C(C)CH2* → CH2C(C)CH* + H*", "values": "as above"}, {"step": "CH2C(C)CH* → CH2C(C)C* + H*", "values": "as above"}, {"step": "Ru(CO)2* → Ru(CO)* + CO*", "values": "as above"}, {"step": "CH2C(C)C* → CHC(C)C* + H*", "values": "as above"}, {"step": "CHC(C)C* → CCC* + CH*", "rev-vdW-DF2": [-0.85, 0.62, 7.1, 8.2, 9.0], "r²SCAN+rVV10": [-0.93, 0.63, 7.0, 8.1, 8.9], "optB88-vdW": [-0.82, 0.61, 7.2, 8.3, 9.1], "RPBE": [-0.79, 0.62, 7.2, 8.2, 9.0], "bonds_at_the_saddle": "C–C 2.02 Å", "log10_prefactor": 13.7}, {"step": "Ru(CO)* → Ru* + CO*", "values": "as above"}, {"step": "CCC* → C2* + C*", "rev-vdW-DF2": [-0.92, 0.94, 3.4, 5.1, 6.3], "r²SCAN+rVV10": [-1.08, 0.9, 3.9, 5.5, 6.6], "optB88-vdW": [-0.82, 1.04, 2.4, 4.2, 5.5], "RPBE": [-0.85, 1.0, 2.8, 4.6, 5.9], "bonds_at_the_saddle": "C–C 1.91 Å", "log10_prefactor": 13.4}, {"step": "CO* → CO(g)", "times": "3", "values": "as above"}, {"step": "CH* → C* + H*", "values": "as above"}, {"step": "2 C* → C2*", "rev-vdW-DF2": [-0.15, 1.61, -4.4, -1.4, 0.7], "r²SCAN+rVV10": [-0.09, 1.7, -5.4, -2.3, 0.0], "optB88-vdW": [-0.25, 1.46, -2.9, -0.1, 1.8], "RPBE": [-0.17, 1.54, -3.7, -0.8, 1.2], "bonds_at_the_saddle": "C–C 2.25 Å", "log10_prefactor": 12.7}, {"step": "2 H* → H2*, with no saddle by assumption", "times": "3", "values": "as above"}, {"step": "H2* → H2(g)", "times": "3", "values": "as above"}, {"step": "Ru* → Ru(s)", "values": "as above"}]}, "by_thermodynamics": {"about": "Each reactant's most favourable overall reaction by itself or with the film, whatever its rate, among the calculated solids and this network's gases, by rev-vdW-DF2's free energy at 300 °C.", "Ru(tmm)(CO)3": {"reaction": "Ru(tmm)(CO)3(g) → Ru(s) + 4 C(s) + 3/2 CO2(g) + 3/2 CH4(g)", "electronic energy, and free energy at 200, 300 and 400 °C with each gas at 1 bar, in eV": {"rev-vdW-DF2": [-3.36, -4.34, -4.53, -4.72], "r²SCAN+rVV10": [-3.42, -4.4, -4.59, -4.78], "optB88-vdW": [-3.28, -4.26, -4.45, -4.64], "RPBE": [-2.65, -3.63, -3.83, -4.01]}, "agreement": "The functionals agree on the sign at 300 °C, where they differ by up to 0.76 eV, or 17% of its mean size."}, "O3": {"reaction": "3/2 Ru(s) + O3(g) → 3/2 RuO2(s)", "electronic energy, and free energy at 200, 300 and 400 °C with each gas at 1 bar, in eV": {"rev-vdW-DF2": [-6.59, -5.51, -5.3, -5.09], "r²SCAN+rVV10": [-7.4, -6.32, -6.11, -5.9], "optB88-vdW": [-7.05, -5.96, -5.75, -5.54], "RPBE": [-5.23, -4.15, -3.94, -3.73]}, "agreement": "The functionals agree on the sign at 300 °C, where they differ by up to 2.17 eV, or 41% of its mean size."}}, "decomposition_in_the_gas": {"method": "Single points in Gaussian bases in our DFT code, on PBE0-D3(BJ) structures, for the single steps that a search with the learned potential OrbMol-v2 found likeliest. Saddles have transition-state theory's rates, and bonds that break without one a ceiling, from rejoining at every collision. The rates are for 10 Pa of the vapour in 100 Pa of N2, and are forward ones alone, so less is lost where the products rejoin. Surfaces, chains and routes of several steps aren't counted, and can be far faster. Against 5 measured rates of silanes' and aluminium alkyls' eliminations at high pressure, the rates were off by a mean factor of 18.1 in ωB97M-V, 19.8 in PBE0-D3(BJ) and 86.0 in r²SCAN-D4. As free-energy barriers, in ωB97M-V, 8 differences between them of over 0.2 eV (0.68 on average) were 29% off, and 100% had the right sign. So ωB97M-V missed our pass mark (tenfold, with differences under 50% off and 85% right in sign). No transition metal's rate was checked, nor the slowing at low pressure. These rates aren't in the simulation.", "Ru(tmm)(CO)3": {"fastest_at_400_°C": "Ru(tmm)(CO)3 → Ru(tmm)(CO)2 + CO", "log10 of a ceiling on the calculated channels' forward rate per second at 200, 300 and 400 °C": {"ωB97M-V": [-0.9, 2.5, 4.6], "PBE0-D3(BJ)": [-3.2, 0.6, 3.2], "r²SCAN-D4": [-3.7, 0.2, 2.9], "ωB97M(2)": [-2.6, 1.1, 3.6], "CCSD(T)": [-1.5, 2.0, 4.3]}}, "O3": {"fastest_at_400_°C": "O3 → O2 + O", "log10 of a ceiling on the calculated channels' forward rate per second at 200, 300 and 400 °C": {"ωB97M-V": [0.5, 1.8, 2.7], "PBE0-D3(BJ)": [0.5, 1.8, 2.7], "r²SCAN-D4": [-1.4, 0.2, 1.4], "ωB97M(2)": [0.3, 1.6, 2.5], "CCSD(T)": [-1.6, 0.1, 1.3]}}}}, "simulated_growth": {"about": "Simulated every 25 °C. Growth is the metal's atoms a nm² in the last cycle, and counts from 0.15. It's unlimited, as in chemical vapour deposition, if it's over 30 or if a dose of the precursor by itself still deposits over a quarter as much after 200 to 1,900 s of it, on the shared steps, which lack any traps or routes that this cycle's add. That deposit may then still be changing, by tenfold or more. What one reactant deposits otherwise is named at about that share, and etching is a net loss of the metal. Such rates assume an endless supply of gas. Self-limited growth needn't be saturated, since the cycle may clear the residues that stop a reactant by itself. A window is where growth is self-limited, the metal's share of the deposit is within 9 at.% of the film's, the precursor doesn't go on depositing with its residues, and no foreign solid is named. One is named only if it's favoured at the end of every dose (in unlimited growth, of the precursor's), among the elements and the incomplete set of compounds, nearly all binary, that were calculated. The face also has to hold over one atom a nm² of each of its foreign elements, even if only in whole ligands, so a solid may be favoured within a window too. Of several, the one that gains most for each of its atoms is named, though another may be more stable. All four functionals put every checked deposition from a halide, a carbonyl or RuO4 too far uphill, by about half of its enthalpy's mean size, so a lack of growth, or etching, may be false even where they agree.", "doubt": "In the model all sites are alike, and each fragment and top has the best place that was found, so on this face every site can act as the step's edge, and the terraces have no paths of their own. As the precursor lands, a ligand already lets go of much of its hold on the metal, so its binding includes that, and its first barriers aren't those of the whole molecule. Whether a search finds such a form is partly chance, and can make similar precursors' binding differ by over 2 eV. The precursor's carbon has no sink in the model's main runs, so any that stays shuts the face, and limits the growth by assumption. A lack of deposition by the precursor alone, or a window's upper end, is therefore no sign that it's stable. In the other limit, if its carbon can also become graphite with no barrier, which may be too easy, the precursor alone first goes on depositing at 125 °C in rev-vdW-DF2. Only bare C atoms and chains become graphite, so any other fragments can jam the face, and delay that by over 100 K. RuO2 or RuO3 leaves as fast as its vapour pressure in the model allows at 550 to 650 °C in rev-vdW-DF2; 600 to 650 °C in r²SCAN+rVV10; 525 to 650 °C in optB88-vdW; 400 to 600 °C in RPBE. That rate is an upper bound, and the pressure can be several powers of ten off, so any etching, onset or end of growth there is unsure. Up to 400 °C the film is etched as RuO4 in only some functionals (275 to 400 °C in RPBE), so that may be their error. Near or below the simulated amounts of O*, DFT's layers rebuild the face or react, so their saturation is unsure, and a real face may go on reacting. Whether rev-vdW-DF2 has a window rests on which adsorbates are assumed to crowd each other.", "rev-vdW-DF2": {"outcomes": {"50 to 100 °C": "no growth of Ru, with solid RuO2 favoured", "125 to 500 °C": "self-limited growth", "525 to 650 °C": "etching"}, "°C": [100, 150, 200, 250, 300, 350, 400], "Ru in a cycle": [0, 5.2, 5.8, 6.4, 6.7, 6.4, 6.2], "Ru from the precursor alone, with no sink for its carbon": [0.0051, 0, 0, 0, 0, 0, 0], "Ru from the precursor alone, if its residues can form solids, and its carbon graphite, with no barrier": [0.081, 6.2, 61, 980, 10000, 69000, 130000], "C left in broken ligands by its first dose": [15, 17, 17, 18, 18, 18, 18], "at_100_°C_where_the_cycles_give_no_growth": {"left_on_each_nm2": {"O*": 18, "CHCC*": 3.8, "CCC*": 0.58, "RuO(tmm)*": 0.57}, "most_limiting_step": "None was confirmed. Making CHCC* → C2* + CH* ten times faster both ways raises the growth a few cycles later from 6e-05 to 0.00031, the most of 24 tried that pile up no residue, but that gain fades. Over the last 20 of 200 more cycles the mean growth is 0.00084 with that haste, and 0.00073 without. No other step was followed so long."}}, "r²SCAN+rVV10": {"outcomes": {"50 to 100 °C": "no growth of Ru, with solid RuO2 favoured", "125 to 525 °C": "self-limited growth", "550 to 650 °C": "etching"}, "°C": [100, 150, 200, 250, 300, 350, 400], "Ru in a cycle": [0, 4.2, 5.8, 5.9, 6.5, 6.5, 6.3], "Ru from the precursor alone, with no sink for its carbon": [0, 0, 0, 0, 0, 0, 0], "Ru from the precursor alone, if its residues can form solids, and its carbon graphite, with no barrier": [0.0097, 1.3, 17, 260, 3000, 24000, 130000], "C left in broken ligands by its first dose": [16, 16, 18, 18, 18, 19, 19], "at_100_°C_where_the_cycles_give_no_growth": {"left_on_each_nm2": {"O*": 18, "CHCC*": 5.7, "CCC*": 0.11}}}, "optB88-vdW": {"outcomes": {"50 to 125 °C": "no growth of Ru, with solid RuO2 favoured", "150 to 500 °C": "self-limited growth", "525 to 650 °C": "etching"}, "°C": [100, 150, 200, 250, 300, 350, 400], "Ru in a cycle": [0, 3.8, 5.8, 6.1, 7.0, 6.6, 5.9], "Ru from the precursor alone, with no sink for its carbon": [0, 0, 0, 0, 0, 0, 0], "Ru from the precursor alone, if its residues can form solids, and its carbon graphite, with no barrier": [0.013, 1.5, 19, 290, 3200, 24000, 130000], "C left in broken ligands by its first dose": [15, 15, 17, 18, 18, 18, 18], "at_125_°C_where_the_cycles_give_no_growth": {"left_on_each_nm2": {"O*": 18, "CHCC*": 3.2, "RuO(tmm)*": 0.88, "CCC*": 0.39}, "most_limiting_step": "CHCC* → C2* + CH*, in the dose and purge of O3. Its barrier on the bare face is 1.13 eV. Made ten times faster both ways, it raises the growth a few cycles later from 0.0012 to 0.0029, the most of 25 tried that pile up no residue. Over the last 20 of 200 more cycles the mean growth is 0.002 with that haste, and 0.0012 without."}}, "RPBE": {"outcomes": {"50 to 175 °C": "no growth of Ru, with solid RuO2 favoured", "200 to 250 °C": "self-limited growth", "275 to 650 °C": "etching"}, "°C": [100, 150, 200, 250, 300, 350, 400], "Ru in a cycle": [0, -0.013, 3.0, 4.3, -160, -2800, -22000], "Ru from the precursor alone, with no sink for its carbon": [0.0084, 0, 0, 0, 0, 0, 0], "Ru from the precursor alone, if its residues can form solids, and its carbon graphite, with no barrier": [0.052, 3.6, 35, 420, 4200, 29000, 130000], "C left in broken ligands by its first dose": [12, 13, 15, 15, 14, 14, 13], "at_175_°C_where_the_cycles_give_no_growth": {"left_on_each_nm2": {"O*": 13, "RuO(tmm)*": 2.3}}}, "rev-vdW-DF2, if every adsorbate crowds every other": {"50 to 400 °C": "no growth of Ru, with solid RuO2 favoured", "425 to 450 °C": "etching, with solid RuO2 favoured", "475 to 500 °C": "self-limited growth", "525 to 650 °C": "etching"}}, "one_simulated_cycle": {"about": "Cycle 3 of rev-vdW-DF2's simulation at 275 °C, on each nm². Only the largest amounts are given.", "doses": [{"dose": "Ru(tmm)(CO)3", "gases_given_off_less_taken_up": {"CO(g)": 23, "H2(g)": 20, "Ru(tmm)(CO)3(g)": -6.7, "CO2(g)": 6.3, "H2O(g)": 0.21}, "left_after_its_purge": {"C2*": 8.8, "O*": 0.086}}, {"dose": "O3", "gases_given_off_less_taken_up": {"O2(g)": 24000000, "O3(g)": -16000000, "CO2(g)": 18}, "left_after_its_purge": {"O*": 16}}]}, "simulated_window_up_to_400_°C": {"rev-vdW-DF2": "125 to 400 °C", "r²SCAN+rVV10": "125 to 400 °C", "optB88-vdW": "150 to 400 °C", "RPBE": "200 to 250 °C", "agreement": "All have one, and share 200 to 250 °C.", "rev-vdW-DF2, if every adsorbate crowds every other": "none", "what the precursor's own deposition leaves of each window if its carbon can also become graphite with no barrier": {"rev-vdW-DF2": "none", "r²SCAN+rVV10": "125 °C", "optB88-vdW": "none", "RPBE": "none"}, "caveat": "Within rev-vdW-DF2's window, a long dose of the precursor by itself favours solid C. It might go on decomposing on that solid, which the model can't show, so a real window may end far lower.", "solids_within_a_cycle": "At 275 °C rev-vdW-DF2 favours solid C after Ru(tmm)(CO)3, by 0.94 eV an atom; and RuO2 after O3, by 0.70 eV an atom. The model keeps such atoms on top, for another dose to remove, so a real film may be less pure, or that solid."}}